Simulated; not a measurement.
{"material": "amorphous SiO₂/largely crystalline HfO₂ with an oxide layer of 50% C and 50% Ta", "family": "dipole layers between amorphous silica and largely crystalline hafnia", "design": {"dopant": "Ta", "codopant": "C", "share": 50}, "added_cations_1e14_per_cm2": {"C": 3.63, "Ta": 3.63}, "method": "Learned potentials made this structure. NEP89 quenched the two films, and PET-MAD relaxed them, and then, with every mass set to 25 u, melted the middle of the stack at 5000 K, held it at 3200 K for 4.5 ps, cooled it to 1400 K in 9 ps and then to 100 K, and relaxed it. r²SCAN at 500 eV (PAW, Γ point, dipole correction) then relaxed it for up to 12 steps, towards 0.12 eV/Å. Atoms tagged 0 stayed where the potentials put them, and those tagged 2 moved as one body. The undoped stacks' and crystalline oxides' values were calculated beforehand in the DFT code, with the same PAW files. A threshold shift is the vacuum step of a blank, which is the same stack with a layer of HfO₂, less this stack's. In trials with C alone, no chain of bonds joined the silica to the hafnia in 12 of 16 cells. The shift of such a cell is that of two separate faces with the oxide between them, and not of a bonded gate stack. About half of the carbon was free CO₂.", "check_against_measurements": "This method missed its check: for six elements, differences between mean shifts were 0.32 V off, where 0.25 was allowed and predicting no change gives 0.44. That supports a large change's direction, and not its size. The other quantities are unchecked.", "limits": "There is no silicon channel, gate metal or fixed charge, and the layer was put at the interface by hand. The potentials have no explicit long-range electrostatics. PET-MAD's energies favour large dipoles more than r²SCAN's do, so it probably exaggerates differences between layers. The slab's free faces can set its gap. The melt's height is fixed by an assumed volume for each oxide, which the added thickness mostly repeats.", "note": "This is one small glass. Its step scatters from glass to glass by 0.6 to 1.2 V, depending on the layer, so only the mean of many is a prediction. A state's shares are as the DFT code divides it among the atoms, and another division would give other shares.", "zero_of_the_shifts": "The blank only adds HfO₂ to HfO₂, which should shift nothing, yet its vacuum step lies 0.26 ± 0.05 V from that of the stack with no layer, for an unknown cause. So the zero of these shifts is unsure by about that much, and those from the blank were mostly more negative than the measured ones.", "threshold_shift_of_all_cells_V": {"mean": -0.28, "standard_error": 0.088, "cells": 122, "mean_from_the_stack_with_no_layer": -0.017}, "r2SCAN": {"vacuum_step_hafnia_less_silica_eV": -1.331, "slab_gap_eV": 3.859, "highest_filled_state_shares": {"O": 0.94, "Si": 0.0, "Hf": 0.05, "C": 0.0, "Ta": 0.0}, "lowest_empty_state_shares": {"O": 0.36, "Si": 0.02, "Hf": 0.12, "C": 0.02, "Ta": 0.49}, "threshold_shift_V": -0.214, "largest_force_left_eV_per_angstrom": 0.114, "dopants": {"C": {"effective_coordination_number": 2.49, "oxygen_bond_angstrom": 1.22, "share_of_its_oxygens_on_Si": 0.0, "share_of_its_oxygens_on_Hf": 0.5}, "Ta": {"effective_coordination_number": 4.41, "oxygen_bond_angstrom": 1.887, "share_of_its_oxygens_on_Si": 0.44, "share_of_its_oxygens_on_Hf": 0.39}}, "Si_O_Si_bridges": 43, "oxygens_on_one_Si": 10, "O_O_bonds": 0}, "structure_from_the_learned_potentials": {"cell_angstrom": [10.5, 10.5, 30.0], "elements": "O Si Si Si O O O Si O O O O O O O Si O O Si Si O O Si O O Si O O Si O Si O Si O Si O O O Si O O O O O Si Si O O O Si O O O O Si O O Si O O O O O Si O Si O Si Si Si O O O O O Hf O Hf O O Hf Hf Hf Hf Hf O O O Hf O O O O Hf O Hf O O O O O O O O O O O O O Hf O Hf Hf O Hf Hf O O O O Hf Hf O O O Hf O O Hf O Hf Hf Hf O O O Hf O O O O Hf O O O O C O O O O O Ta O Ta O C Ta O O C O O C O Ta O O O O", "tags": "11101010011010101100010010001110100001111110111101101010100001010011101011112111111121212122222122121222122212212221111121112221112222112212212111111111111111111111111111", "positions_angstrom": [[9.994, 7.685, 14.193], [7.247, 9.33, 10.368], [0.728, 8.212, 15.076], [6.634, 8.382, 7.424], [2.114, 1.453, 15.676], [3.826, 2.789, 8.739], [8.61, 10.18, 10.544], [9.465, 2.589, 8.192], [0.504, 2.255, 7.728], [7.561, 7.304, 13.618], [0.924, 8.221, 10.658], [0.215, 10.23, 7.685], [5.315, 7.984, 12.653], [9.564, 5.928, 6.004], [7.571, 7.931, 11.09], [0.152, 10.073, 6.05], [1.612, 3.666, 11.309], [7.556, 3.937, 10.956], [8.408, 1.641, 5.755], [4.251, 2.934, 7.199], [5.741, 6.997, 7.426], [6.225, 1.923, 9.983], [5.97, 5.375, 7.347], [7.142, 5.053, 6.283], [6.176, 5.934, 11.491], [5.689, 0.572, 6.017], [8.088, 7.968, 6.881], [10.138, 7.206, 8.315], [1.411, 5.246, 11.739], [2.623, 6.357, 11.65], [6.254, 4.73, 10.445], [8.391, 1.663, 7.39], [2.493, 7.649, 10.634], [6.766, 9.087, 8.866], [2.854, 0.858, 6.063], [1.548, 0.157, 5.39], [4.211, 0.313, 5.347], [1.321, 0.909, 9.876], [0.585, 6.989, 9.581], [8.26, 8.962, 15.682], [3.577, 8.796, 10.868], [8.692, 9.755, 13.161], [2.21, 6.924, 9.165], [4.683, 4.481, 6.9], [8.57, 8.477, 14.186], [4.738, 9.281, 11.908], [4.552, 7.031, 17.226], [9.052, 2.289, 9.724], [3.076, 2.492, 6.138], [7.689, 2.368, 10.643], [1.426, 9.361, 14.079], [6.43, 4.784, 8.782], [0.283, 5.73, 10.622], [9.149, 4.119, 7.795], [6.693, 7.235, 12.257], [2.651, 0.53, 7.673], [0.345, 8.827, 16.488], [9.586, 7.378, 6.781], [9.504, 0.503, 5.356], [8.792, 3.213, 5.356], [6.974, 1.133, 5.166], [4.87, 3.951, 10.764], [6.045, 9.573, 6.511], [4.656, 2.479, 10.114], [5.433, 1.809, 7.054], [8.686, 4.574, 6.301], [0.049, 0.956, 12.063], [9.059, 0.333, 12.003], [1.63, 5.396, 14.882], [1.196, 0.878, 8.307], [8.011, 1.597, 12.036], [10.424, 8.464, 5.884], [8.451, 2.689, 21.224], [2.432, 5.403, 18.215], [4.033, 10.302, 19.218], [9.067, 9.185, 17.548], [10.152, 1.317, 23.019], [3.122, 4.018, 20.739], [4.969, 8.318, 21.069], [8.489, 7.969, 21.266], [4.964, 1.868, 19.136], [9.951, 4.221, 20.746], [10.064, 9.222, 20.671], [6.886, 9.122, 20.644], [6.652, 5.096, 24.407], [1.397, 5.211, 20.747], [4.904, 9.048, 24.772], [4.851, 2.638, 21.142], [4.904, 7.68, 23.301], [2.974, 2.496, 19.341], [3.148, 3.846, 22.821], [6.652, 6.564, 23.013], [10.156, 3.846, 22.824], [10.152, 5.095, 24.41], [3.15, 1.317, 23.016], [8.205, 1.416, 19.627], [4.899, 3.799, 24.772], [1.405, 9.045, 24.773], [5.995, 9.56, 17.159], [10.151, 6.565, 23.017], [1.423, 10.393, 20.635], [1.404, 3.798, 24.784], [1.401, 0.988, 24.834], [8.402, 0.991, 24.833], [10.294, 8.074, 18.997], [8.398, 6.243, 24.831], [6.659, 3.844, 22.824], [4.903, 0.989, 24.826], [6.332, 5.31, 15.957], [4.903, 2.43, 23.3], [6.66, 9.093, 22.818], [1.168, 1.502, 19.492], [1.402, 7.68, 23.298], [1.401, 6.242, 24.831], [8.403, 7.682, 23.299], [4.05, 8.959, 17.57], [8.251, 5.21, 20.705], [10.247, 5.316, 18.765], [9.996, 2.805, 19.227], [1.39, 7.872, 21.128], [10.152, 10.342, 24.404], [3.128, 9.132, 20.644], [1.266, 2.663, 21.186], [4.758, 5.14, 20.539], [3.154, 6.566, 23.017], [6.654, 10.345, 24.403], [10.154, 9.094, 22.817], [6.37, 0.51, 19.899], [6.543, 4.227, 20.779], [6.758, 2.94, 19.264], [1.401, 2.433, 23.308], [8.404, 2.434, 23.306], [3.151, 10.341, 24.403], [8.407, 3.8, 24.782], [5.606, 1.227, 17.249], [2.756, 8.068, 18.936], [3.151, 5.094, 24.408], [6.656, 1.316, 23.013], [8.176, 6.408, 16.829], [4.904, 6.242, 24.834], [8.406, 9.048, 24.774], [1.239, 6.719, 19.348], [3.151, 9.093, 22.816], [8.509, 0.001, 21.037], [9.544, 1.902, 14.789], [9.878, 0.202, 18.902], [1.759, 1.359, 16.876], [1.014, 2.32, 17.379], [2.056, 0.455, 17.697], [1.782, 6.987, 15.192], [3.544, 9.671, 15.822], [8.684, 3.881, 13.941], [3.897, 5.243, 17.103], [1.172, 5.119, 13.348], [1.737, 1.814, 11.503], [7.695, 0.482, 17.482], [7.263, 5.853, 16.392], [10.251, 3.961, 17.428], [5.954, 9.988, 11.129], [4.127, 10.19, 13.089], [9.101, 2.89, 14.365], [3.08, 4.821, 15.405], [4.678, 3.788, 17.851], [6.431, 0.248, 17.279], [0.503, 4.75, 15.857], [2.789, 0.048, 14.348], [8.627, 3.62, 16.955], [2.298, 1.568, 13.271], [3.625, 1.612, 11.003], [7.703, 8.675, 18.899]]}, "structure_after_r2SCAN": {"cell_angstrom": [10.5, 10.5, 30.0], "elements": "O Si Si Si O O O Si O O O O O O O Si O O Si Si O O Si O O Si O O Si O Si O Si O Si O O O Si O O O O O Si Si O O O Si O O O O Si O O Si O O O O O Si O Si O Si Si Si O O O O O Hf O Hf O O Hf Hf Hf Hf Hf O O O Hf O O O O Hf O Hf O O O O O O O O O O O O O Hf O Hf Hf O Hf Hf O O O O Hf Hf O O O Hf O O Hf O Hf Hf Hf O O O Hf O O O O Hf O O O O C O O O O O Ta O Ta O C Ta O O C O O C O Ta O O O O", "tags": "11101010011010101100010010001110100001111110111101101010100001010011101011112111111121212122222122121222122212212221111121112221112222112212212111111111111111111111111111", "positions_angstrom": [[10.017, 7.743, 14.128], [7.241, 9.343, 10.365], [0.746, 8.277, 15.015], [6.634, 8.382, 7.424], [2.222, 1.566, 15.655], [3.826, 2.789, 8.739], [8.595, 10.204, 10.541], [9.465, 2.589, 8.192], [0.504, 2.255, 7.728], [7.578, 7.294, 13.598], [0.897, 8.225, 10.681], [0.215, 10.23, 7.685], [5.333, 7.992, 12.665], [9.564, 5.928, 6.004], [7.573, 7.946, 11.087], [0.152, 10.073, 6.05], [1.633, 3.682, 11.298], [7.548, 3.947, 10.959], [8.408, 1.641, 5.755], [4.251, 2.934, 7.199], [5.741, 6.997, 7.426], [6.222, 1.93, 9.98], [5.97, 5.375, 7.347], [7.142, 5.053, 6.283], [6.165, 5.952, 11.464], [5.689, 0.572, 6.017], [8.088, 7.968, 6.881], [10.138, 7.206, 8.315], [1.399, 5.258, 11.714], [2.615, 6.367, 11.652], [6.247, 4.734, 10.437], [8.391, 1.663, 7.39], [2.476, 7.682, 10.669], [6.766, 9.087, 8.866], [2.854, 0.858, 6.063], [1.548, 0.157, 5.39], [4.211, 0.313, 5.347], [1.311, 0.891, 9.876], [0.598, 7.012, 9.571], [8.258, 8.941, 15.66], [3.548, 8.832, 10.945], [8.655, 9.782, 13.158], [2.227, 6.992, 9.176], [4.683, 4.481, 6.9], [8.57, 8.482, 14.16], [4.751, 9.3, 11.947], [4.608, 7.003, 17.179], [9.048, 2.3, 9.724], [3.076, 2.492, 6.138], [7.684, 2.382, 10.637], [1.472, 9.408, 14.021], [6.43, 4.784, 8.782], [0.294, 5.729, 10.576], [9.149, 4.119, 7.795], [6.7, 7.234, 12.244], [2.651, 0.53, 7.673], [0.349, 8.922, 16.411], [9.586, 7.378, 6.781], [9.504, 0.503, 5.356], [8.792, 3.213, 5.356], [6.974, 1.133, 5.166], [4.867, 3.952, 10.766], [6.045, 9.573, 6.511], [4.653, 2.48, 10.115], [5.433, 1.809, 7.054], [8.686, 4.574, 6.301], [0.028, 0.976, 12.058], [9.041, 0.353, 12.0], [1.561, 5.441, 14.836], [1.196, 0.878, 8.307], [7.999, 1.62, 12.035], [10.424, 8.464, 5.884], [8.439, 2.798, 21.147], [2.417, 5.477, 18.126], [4.055, 10.347, 19.12], [9.069, 9.273, 17.498], [10.143, 1.444, 22.945], [3.125, 4.116, 20.665], [4.96, 8.422, 21.005], [8.491, 8.083, 21.184], [4.956, 1.947, 19.048], [9.94, 4.33, 20.68], [10.065, 9.327, 20.604], [6.882, 9.22, 20.565], [6.643, 5.223, 24.333], [1.393, 5.31, 20.669], [4.894, 9.175, 24.698], [4.849, 2.745, 21.062], [4.895, 7.807, 23.227], [2.971, 2.56, 19.297], [3.139, 3.973, 22.747], [6.643, 6.691, 22.939], [10.146, 3.972, 22.75], [10.143, 5.222, 24.336], [3.141, 1.444, 22.942], [8.192, 1.521, 19.558], [4.89, 3.926, 24.698], [1.396, 9.172, 24.699], [6.015, 9.67, 17.016], [10.142, 6.692, 22.943], [1.435, 10.497, 20.56], [1.395, 3.925, 24.71], [1.392, 1.114, 24.76], [8.393, 1.118, 24.759], [10.297, 8.177, 18.926], [8.389, 6.37, 24.757], [6.65, 3.97, 22.75], [4.894, 1.116, 24.752], [5.934, 5.163, 15.59], [4.894, 2.557, 23.226], [6.65, 9.22, 22.744], [1.149, 1.605, 19.437], [1.392, 7.806, 23.225], [1.392, 6.368, 24.757], [8.394, 7.809, 23.225], [4.148, 8.936, 17.535], [8.244, 5.312, 20.642], [10.217, 5.426, 18.683], [9.981, 2.91, 19.155], [1.381, 7.973, 21.047], [10.143, 10.469, 24.33], [3.115, 9.221, 20.56], [1.25, 2.779, 21.114], [4.752, 5.241, 20.456], [3.145, 6.692, 22.943], [6.645, 10.472, 24.329], [10.145, 9.221, 22.743], [6.371, 0.601, 19.811], [6.538, 4.325, 20.699], [6.742, 3.033, 19.191], [1.392, 2.559, 23.234], [8.395, 2.561, 23.232], [3.142, 10.468, 24.329], [8.398, 3.926, 24.709], [5.639, 1.334, 17.171], [2.788, 8.11, 18.876], [3.142, 5.221, 24.334], [6.647, 1.443, 22.94], [7.762, 6.295, 16.464], [4.895, 6.369, 24.76], [8.396, 9.175, 24.7], [1.233, 6.804, 19.267], [3.142, 9.22, 22.742], [8.497, 0.1, 20.959], [9.456, 2.167, 14.625], [9.878, 0.307, 18.852], [1.776, 1.489, 16.833], [1.022, 2.469, 17.275], [2.014, 0.581, 17.663], [1.776, 7.029, 15.137], [3.481, 9.643, 15.859], [8.284, 4.054, 13.944], [3.87, 5.253, 17.0], [1.092, 5.151, 13.309], [1.725, 1.824, 11.491], [7.722, 0.569, 17.393], [6.867, 5.724, 16.023], [10.182, 4.048, 17.369], [5.949, 9.993, 11.131], [4.199, 10.227, 13.144], [8.86, 3.11, 14.291], [2.984, 4.812, 15.345], [4.64, 3.817, 17.784], [6.457, 0.35, 17.175], [0.393, 4.868, 15.798], [2.825, 0.086, 14.368], [8.554, 3.69, 16.918], [2.282, 1.554, 13.243], [3.622, 1.611, 11.0], [7.676, 8.752, 18.807]]}, "run_times": ["melt and quench of 2 cells with the learned potential PET-MAD, 64 runs (170 atoms): 2,721 to 7,234 s each on 4 vCPUs (AMD EPYC, Intel Xeon).", "r²SCAN relaxation, 125 runs (170 atoms): 143 to 1,451 s each on 16 vCPUs (AMD EPYC, Intel Xeon).", "HSE06 single point, 4 runs (170 atoms): 526 to 774 s each on 16 vCPUs (AMD EPYC, Intel Xeon)."]}